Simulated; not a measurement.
{"formula": "CuTi2S4", "space_group": "R-3m", "property": "optical response and colour of a metal", "method": {"name": "r²SCAN", "program": "dft", "known_error": "In our tests on 21 metals, its reflectance near 633 nm missed the measured one by 4 percentage points in the median, but by 19 to 28 in copper, TiN and AuAl₂, and in an earlier test by 38 in VN."}, "notes": ["The spectrum is that of independent particles, without local fields or spin–orbit coupling. The free electrons' damping isn't calculated, but taken as 0.1 eV. The transitions between bands are smeared by 0.1 eV, and their lifetimes, which would smooth peaks and dips, are left out.", "A reflectance is a flat surface's at normal incidence, and the colour is that of its mirror reflection in daylight. They and ε are means over polarisations. The film is free-standing and has that mean ε, and the sunlight is AM1.5G. The sphere is far smaller than the wavelength, and a value for a range is a mean over photon energy.", "These are the figures of the magnetic order that is given, and can change much with that order. The plasma energy and colour can be far off if the moments are false.", "The lowest plasmon is taken as the first energy at which ε₁ rises through zero with an ε₂ under 2, or under 5 if that zero is sharp. The strongest peak of energy loss can lie far higher. Over 8 eV ε₁ often grazes zero, so the plasmon can be many eV wide, and another zero could have counted. Its energy hasn't been tested against measurement.", "The remaining notes are on the crystal's structure and ground state.", "A real form can lie above another if it is made at high pressure or temperature. DFT can also misrank two forms, as r²SCAN puts rutile above anatase, and hcp Co above bcc.", "Without a U, r²SCAN can turn an insulating sulfide or selenide with moments into a metal, as r²SCAN did GaV₄S₈ in our tests, though most such metals had no gap in HSE06 either.", "r²SCAN can give a metal moments that are too large, or that the real one lacks, and can choose the wrong order."], "caution": "The crystal's structure or ground state is in some doubt; see the notes after the results.", "structure": {"cell": {"a": 7.022, "c": 34.694}, "sites": [["Cu", "6c", 0, 0, 0.1465], ["Cu", "6c", 0, 0, 0.3127], ["Ti", "3a", 0, 0, 0], ["Ti", "3b", 0, 0, 0.5], ["Ti", "18h", 0.1662, 0.8338, 0.2511], ["S", "6c", 0, 0, 0.2115], ["S", "6c", 0, 0, 0.3767], ["S", "18h", 0.1593, 0.8407, 0.5422], ["S", "18h", 0.1603, 0.8397, 0.9563]], "relaxed_in": "r²SCAN", "starting_structure": "a measured one from the Crystallography Open Database"}, "values": {"unscreened_plasma_energy_of_free_electrons_eV": 1.36, "least_unscreened_plasma_energy_over_polarisations_eV": 1.22, "polarisation_of_plasmon_and_onset": "across c", "lowest_plasmon_eV": 21.42, "interband_onset_eV": null, "reflectance_percent": {"450 nm": 35, "550 nm": 39, "633 nm": 39, "650 nm": 39}, "permittivity_at_633_nm": {"ε1": 6.5, "ε2": 12}, "interband_ε2": {"0.5 eV": 21, "0.75 eV": 12, "1 eV": 10, "1.25 eV": 10, "1.5 eV": 11, "2 eV": 12, "3 eV": 7.1, "5 eV": 7.6}, "colour_CIELAB": {"L*": 68, "a*": -1, "b*": 5, "C*": 5}, "sunlight_absorbed_by_an_opaque_piece_percent": 62, "daylight_through_a_10_nm_film_percent": 37, "width_of_hyperbolic_range_eV": 0.0, "absorption_of_a_small_sphere_in_water_um2_per_um3": {"400 to 700 nm": 18, "700 to 1350 nm": 5.7}, "mean_interband_ε2_from_800_to_2500_nm": 12}, "ground_state": {"method": "r²SCAN", "program": "dft", "energy_above_hull_meV_per_atom": 22, "magnetic_order": "ferromagnetic", "kind_of_order_is_decided_in_this_method": false}, "notes_on_the_results": {"notes": ["The free electrons' plasma energy is 1.36 eV (1.4 across c and 1.2 along c). The plasmon is given for light polarised across c, where the crystal conducts best. That polarisation's ε₁ first rises through zero at 0.50 eV, but with an ε₂ of 24 that is too damped to count as a plasmon. The lowest zero that is sharp, or has little loss, is the plasmon at 21.42 eV.", "Up to 8 eV, the mean ε₂ of the transitions between bands has local peaks of 12 at 1.8 eV and 8.6 at 4.4 eV. For light polarised across c, the ε₂ of the transitions between bands is already over 1 at 0.3 eV, the lowest energy that is looked at, so no onset is given. A clear window, in which it stays under 1 just above the plasmon, is looked for only where the plasmon lies under 5 eV.", "At 633 nm, depending on the polarisation, it reflects 37% across c and 43% along c, a contrast of 6 points.", "Between 0.5 and 5 eV, a small sphere of it in water absorbs with its most prominent peak at 3.16 eV, where its cross-section for each volume is 27 μm² per μm³ and ε is 2.5 + 6.1i for the polarisation that absorbs most. By 5 eV that cross-section has risen further, to 49. The sphere's plasmon needs ε₁ near −3.5 and a small ε₂.", "From 7.58 eV to 7.92 eV, ε₁ is negative for one polarisation and positive for another, and that is the widest of several such stretches. But to count as hyperbolic it has to be larger in size than ε₂ in both, and no such range is 0.05 eV wide. Within that stretch it comes nearest at 7.76 eV, where ε is −0.17 + 4.1i across c and 0.30 + 3.9i along c.", "The remaining notes are on the crystal's structure and ground state.", "The crystal lies 22 meV per atom above another structure of this formula, a measured one (COD 4311684) in space group Fd-3m.", "The magnetic order is undecided, since the lowest states are too close to rank with confidence."]}, "run_times": {"this_property": ["r²SCAN single point with independent-particle optics (28 atoms, 196 k-points, 185 empty bands, spin-polarised): 2.5 h on 16 vCPUs (AMD EPYC)."]}}